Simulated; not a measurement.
{"formula": "BaLaNi2As2", "space_group": "P-3m1", "property": "orbital make-up of the electronic states", "method": {"name": "r²SCAN, with Löwdin's projections of the states", "program": "our DFT code", "known_error": "In our tests on 61 crystals, our DFT code and VASP agreed within 0.05 eV on a centre and 1 point on a share nine times in ten, but another choice of orbitals often changes a share by 10 to 60% of itself, and typically moves a centre by 0.1 eV, or by 0.3 for an early metal's d and 0.7 for a metal's p."}, "notes": ["Our DFT code projects the states on free atoms' orbitals, made orthogonal by Löwdin's method, and our own script averages over energy, so counts and shares are approximate.", "A shell's centre is the mean energy of the middle 80% of its filled states, over all its element's atoms, and its marks are the means around their 10% and 90% points. Its count includes its share of the bonds, so a formally empty shell has one too.", "Energies are from the Fermi level, and states are counted down to −12 eV, or −17 for Ba 5p, La 5d, As 4s and As 4p. A shell may have gaps between its marks, so its centre is a mean and needn't be a level. Weight in a distant band can pull a mark far out, and the centre too.", "Densities of states are of both spins, and are converged to about 5%, except beside narrow peaks and in dips. Those at the Fermi level are averaged over about 0.1 eV, so beside a steep edge they take in its tail.", "The rest of the states lies in shells that aren't named, such as most elements' outer s, or in no orbital, as between the atoms. Most metals' empty p shells aren't projected on, so their neighbours' counts and shares take in part of that weight.", "The empty d shell of Ba is projected on for the shares, and not for the counts.", "The d shells of Ba and La are wide enough to take in part of the neighbours' states, so their weight in the filled states and at the Fermi level can be too high.", "The f shell of La is empty in the free atom, so its count is mixed in from other states, and its weight in the filled states and at the Fermi level depends much on the projection.", "These states are calculated without spin–orbit coupling, which would split Ba 5p."], "values": {"filled_shells": {"Ba 5p": {"electrons_per_atom": 6.0, "centre_eV": -13.57, "lower_mark_eV": -14.0, "upper_mark_eV": -12.7}, "La 5d": {"electrons_per_atom": 2.1, "centre_eV": null, "lower_mark_eV": null, "upper_mark_eV": -0.6}, "La 4f": {"electrons_per_atom": 0.2, "centre_eV": -1.58, "lower_mark_eV": -4.4, "upper_mark_eV": -0.3}, "Ni 3d": {"electrons_per_atom": 9.0, "centre_eV": -1.41, "lower_mark_eV": -2.9, "upper_mark_eV": -0.5}, "As 4s": {"electrons_per_atom": 1.6, "centre_eV": -10.79, "lower_mark_eV": -11.6, "upper_mark_eV": -9.0}, "As 4p": {"electrons_per_atom": 4.2, "centre_eV": -2.98, "lower_mark_eV": -4.6, "upper_mark_eV": -0.6}}, "states_at_the_fermi_level_per_eV_per_atom": 0.33, "mean_states_per_eV_per_atom_in_ranges_from_the_fermi_level": {"−1.5 to 0 eV": 1.65, "−0.3 to 0 eV": 0.61, "0 to 0.3 eV": 0.34, "0 to 1.5 eV": 0.48}, "shares_at_the_fermi_level_percent": {"Ni 3d": 47, "As 4p": 25, "La 5d": 11, "Ba 5d": 7, "La 4f": 2, "As 4s": 1, "the rest": 7}, "states_at_the_fermi_level_per_eV_per_atom_of_its_element": {"Ba 5d": 0.13, "La 5d": 0.23, "La 4f": 0.046, "Ni 3d": 0.47, "As 4s": 0.009, "As 4p": 0.25}}, "structure": {"cell": {"a": 4.148, "c": 8.948}, "sites": [["Ba", "1a", 0, 0, 0], ["La", "1b", 0, 0, 0.5], ["Ni", "2d", "1/3", "2/3", 0.2726], ["As", "2d", "1/3", "2/3", 0.7322]], "relaxed_in": "r²SCAN", "starting_structure": "a calculated one from the Alexandria database"}, "ground_state": {"method": "r²SCAN", "program": "our DFT code", "energy_above_hull_meV_per_atom": 44, "magnetic_order": "none"}, "notes_on_the_results": {"notes": ["Part of La 5d lies far down, among the s bands, which pull its lower mark down to −8.5 eV, and can pull its centre too, which comes out at −2.69 eV, so neither is given as a value.", "Within 1.5 eV of the Fermi level the density of states, per eV and atom and averaged over about 0.1 eV, is highest (4.04) at −1.40 eV. It stays above half of that from −1.68 to −1.18 eV, which reaches beyond those 1.5 eV. Within 1.5 eV of the Fermi level it is lowest (0.33) at the Fermi level."]}, "run_times": {"this_property": ["Our DFT code, r²SCAN single point with density of states, 2 runs (6 atoms, 400 k-points, 2,592-point k-mesh for the density of states): 12 to 14 s each on 16 vCPUs (AMD EPYC).", "Of these, the runs added for the analysis of the shells (methods run: r²SCAN) used 3.7 vCPU-minutes.", "Of these, the runs added for the analysis of the Fermi level (methods run: r²SCAN) used 3.2 vCPU-minutes.", "A calculation may also rest on runs that weren't added for it."]}}